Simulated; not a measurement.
{"formula": "Ti2VZn2", "space_group": "C2/m", "property": "magnetic ground state among collinear orders", "method": {"name": "r²SCAN", "program": "dft", "known_error": "On metals of V to Ni other than oxides and halides in our tests, it told rightly whether a magnet has a net moment or is an antiferromagnet in 82 of 96, made strong magnets' net moments 14% too large on average, and gave moments to 13 of 22 that have no magnetic order. Its competing phases and elements may have used any of our builds. Put on one zero, their energies agreed within 0.13 meV per atom in nine of ten, but about one magnetic run in fifty ended in another state."}, "notes": ["The moments are spins alone, and a site's is that within a sphere whose radius is about 0.4 of its atom's shortest bond.", "Plain r²SCAN's moments in the antiferromagnetic metals that we tested were about right where the measured ones are large, but 1 to 2 μB too high where those are about 2 μB or less. Plain r²SCAN also gives moments, small or large, to many metals that have no magnetic order."], "caution": "Some of these results are doubtful; see the notes after them.", "structure": {"cell": {"a": 12.762, "b": 4.382, "c": 2.766, "beta": 101.56}, "sites": [["Ti", "4i", 0.4, 0, 0.1878], ["V", "2a", 0, 0, 0], ["Zn", "4i", 0.1968, 0, 0.4879]], "relaxed_in": "r²SCAN", "starting_structure": "a calculated one from the Alexandria database"}, "values": {"magnetic_order": "antiferromagnetic", "kind_of_order_is_decided_in_this_method": true, "net_moment_μB_per_formula_unit": 0.0, "site_moments_μB": {"V": [1.55, -1.55]}, "list_of_orders": [{"order": "the ground state's order (spins opposed in all of the V–V pairs at 2.79 Å)", "energy_meV_per_magnetic_atom": -57}, {"order": "spins opposed in none of the Ti–V pairs at 2.64 Å, all of the Ti–Ti pairs at 2.79 Å, all of the V–V pairs at 2.79 Å and none of the Ti–Ti pairs at 4.31 Å (0.3 μB on Ti)", "energy_meV_per_magnetic_atom": -49}, {"order": "spins opposed in half of the Ti–V pairs at 2.64 Å, half of the Ti–Ti pairs at 2.79 Å, half of the V–V pairs at 2.79 Å and half of the Ti–Ti pairs at 4.31 Å (0.2 to 0.5 μB on Ti)", "energy_meV_per_magnetic_atom": -38}, {"order": "parallel spins", "energy_meV_per_magnetic_atom": 0}]}, "ground_state": {"method": "r²SCAN", "program": "dft", "energy_above_hull_meV_per_atom": 70}, "notes_on_the_results": {"notes": ["By their coarse meshes of k-points, the list's energies can be several meV off.", "Spins are opposed in all of the V–V pairs at 2.77 Å. The spins form alternating (1 1 −1) layers, 2.3 Å apart.", "This is the lowest state found from nine collinear starts. The list's distances and energies, per V, are from rougher runs with fewer k-points, on the structure relaxed from parallel spins. With the two compared states relaxed and with the full k-points, this state lies 62 meV per V below parallel spins. The list leaves out further states, from −38 up."]}}